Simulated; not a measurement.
{"formula": "Nb2Mn3Pt", "space_group": "R-3m", "property": "relaxed structure and formation energy", "method": {"name": "r²SCAN", "program": "dft", "known_error": "On magnetic metals in our tests, it missed measured formation enthalpies by 0.08 eV per atom and volumes by 2% on average. Its competing phases and elements may have used any of our builds. Put on one zero, their energies agreed within 0.13 meV per atom in nine of ten, but about one magnetic run in fifty ended in another state."}, "notes": ["A learned potential took the relaxation's first steps, and DFT finished it. No distortion of lower symmetry was looked for, except any that an order of spins or orbitals brings, so the crystal may be unstable against one.", "The values with spin–orbit coupling rest on a further run, with no atom moved and the spins started along c. All the others leave it out.", "The hull is built from a list of measured and predicted phases of these elements, in the same method. Most of those were relaxed by a learned potential and then loosely by DFT, which in a few left the potential's cell as it was.", "In our tests the cohesive energies of 22 transition metals missed by 0.4 eV per atom on average, and a compound carries its elements' errors in proportion.", "The states at the Fermi level are averaged over about 0.1 eV.", "The formation energy is relative to bcc Nb, antiferromagnetic δ-Mn (lower in r²SCAN than its usual form) and fcc Pt.", "Our list of phases has no other structure of this formula, so none was compared.", "A non-collinear magnetic order, of which none was calculated, may be lower.", "r²SCAN can give a metal moments that are too large, or that the real one lacks, and can choose the wrong order.", "r²SCAN's large moments on Mn made several metals' volumes over 5% too large in our tests."], "caution": "Some of these results are doubtful; see the notes after them.", "values": {"formation_energy_eV_per_atom": -0.269, "energy_above_hull_meV_per_atom": 63, "cohesive_energy_eV_per_atom": 4.97, "band_gap_eV": 0.0, "states_at_fermi_level_per_eV_per_atom": 0.92, "unenhanced_sommerfeld_coefficient_mJ_per_K2_per_mol_of_atoms": 2.16, "density_g_per_cm3": 9.86, "volume_Å3_per_atom": 15.31, "magnetic_order": "antiferromagnetic", "kind_of_order_is_decided_in_this_method": true, "net_moment_μB_per_formula_unit": 0.0, "formation_energy_with_spin_orbit_eV_per_atom": -0.275, "band_gap_with_spin_orbit_eV": 0.0, "states_at_fermi_level_with_spin_orbit_per_eV_per_atom": 0.92, "dimensions_of_bonding": 3, "is_polar": false, "nearest_neighbours_Å": {"Mn–Mn": 2.52, "Mn–Pt": 2.54, "Nb–Mn": 2.96}, "neighbours": {"Nb": "9 Mn (6 at 2.96 and 3 at 3.00 Å), 3 Pt at 2.96 Å and 4 Nb at 3.10 Å", "Mn": "4 Mn at 2.52 Å, 2 Pt at 2.54 Å and 6 Nb (4 at 2.96 and 2 at 3.00 Å) [icosahedron]", "Pt": "6 Mn at 2.54 Å and 6 Nb at 2.96 Å [icosahedron]"}, "lowest_mixture_of_other_formulas": [{"formula": "Mn3Pt", "space_group": "I4/mmm", "share_of_atoms": 0.438, "formation_energy_eV_per_atom": -0.479, "structure_is_by_analogy": true}, {"formula": "Nb13Pt3", "space_group": "Fm-3", "share_of_atoms": 0.305, "formation_energy_eV_per_atom": -0.37, "structure_is_from": "our own calculations"}, {"formula": "NbMn2", "space_group": "Ama2", "share_of_atoms": 0.257, "formation_energy_eV_per_atom": -0.037}], "energy_above_that_mixture_meV_per_atom": 63}, "structure": {"cell": {"a": 5.04, "c": 12.527}, "sites": [["Nb", "6c", 0, 0, 0.3763], ["Mn", "9d", 0.5, 0, 0.5], ["Pt", "3a", 0, 0, 0]], "relaxed_in": "r²SCAN", "before_relaxation": {"source": "a calculated one from the Alexandria database", "space_group": "R-3m", "cell": {"a": 4.787, "c": 12.792}, "sites": [["Nb", "6c", 0, 0, 0.3826], ["Mn", "9d", 0.5, 0, 0.5], ["Pt", "3a", 0, 0, 0]]}}, "notes_on_the_results": {"notes": ["In its magnetic order, a distortion strains the crystal by up to 0.5% and shifts atoms by up to 0.07 Å, which is averaged out in the structure that is given."]}, "run_times": {"relaxation_and_ground_state": ["The learned potential PET-OMat, first guess at the structure, which DFT may not use (6 atoms): 11 s on 4 vCPUs (AMD EPYC).", "r²SCAN single point, 2 runs (6 atoms, spin-polarised): 34 s (5×5×5 k-mesh) and 75 s (8×8×8 k-mesh, light settings) on 4 vCPUs (Intel Xeon).", "r²SCAN relaxation, 7 runs (spin-polarised): from 6 s (6 atoms, 432 k-points, 4 steps) to 77 s (12 atoms, 240 k-points, 6 steps) on 16 vCPUs, summing to 4.4 min.", "r²SCAN single point, 4 runs (spin-polarised): from 24 s (6 atoms, 8×8×8 k-mesh, light settings) to 42 s (6 atoms, 1,024 k-points) on 4 vCPUs (Intel Xeon), summing to 2.4 min.", "r²SCAN single point, 9 runs (12 atoms, spin-polarised): from 10 s (256 k-points, light settings) to 1.8 min (512 k-points) on 16 vCPUs, summing to 4.7 min.", "r²SCAN single point with band energies (12 atoms, 512 k-points, bands at 356 k-points, spin-polarised): 62 s on 16 vCPUs (AMD EPYC).", "r²SCAN single point with density of states (12 atoms, 108 k-points, 864-point k-mesh for the density of states, spin-polarised): 78 s on 16 vCPUs (Intel Xeon).", "r²SCAN+SOC single point with density of states (12 atoms, 108 k-points, 864-point k-mesh for the density of states): 1.8 min on 16 vCPUs (AMD EPYC).", "Together these used 3.8 vCPU-hours."]}}